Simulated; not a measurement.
{"formula": "TaSe2", "space_group": "R3m", "property": "orbital make-up of the electronic states", "method": {"name": "r²SCAN+rVV10, with Löwdin's projections of the states", "program": "our DFT code", "known_error": "In our tests on 61 crystals, our DFT code and VASP agreed within 0.05 eV on a centre and 1 point on a share nine times in ten, but another choice of orbitals often changes a share by 10 to 60% of itself, and typically moves a centre by 0.1 eV, or by 0.3 for an early metal's d and 0.7 for a metal's p."}, "notes": ["Our DFT code projects the states on free atoms' orbitals, made orthogonal by Löwdin's method, and our own script averages over energy, so counts and shares are approximate.", "A shell's centre is the mean energy of the middle 80% of its filled states, over all its element's atoms, and its marks are the means around their 10% and 90% points. Its count includes its share of the bonds, so a formally empty shell has one too.", "Energies are from the Fermi level, and states are counted down to −17 eV. A shell may have gaps between its marks, so its centre is a mean and needn't be a level. Weight in a distant band can pull a mark far out, and the centre too.", "Densities of states are of both spins, and are converged to about 5%, except beside narrow peaks and in dips. Those at the Fermi level are averaged over about 0.1 eV, so beside a steep edge they take in its tail.", "The rest of the states lies in shells that aren't named, such as most elements' outer s, or in no orbital, as between the atoms. Most metals' empty p shells aren't projected on, so their neighbours' counts and shares take in part of that weight.", "These states are calculated without spin–orbit coupling, which would split Se 4p and Ta 5d."], "caution": "The crystal's structure or ground state is in some doubt; see the notes after the results.", "structure": {"cell": {"a": 3.469, "c": 38.142}, "sites": [["Ta", "3a", 0, 0, 0], ["Ta", "3a", 0, 0, 0.1662], ["Se", "3a", 0, 0, 0.2903], ["Se", "3a", 0, 0, 0.4561], ["Se", "3a", 0, 0, 0.543], ["Se", "3a", 0, 0, 0.7097]], "relaxed_in": "r²SCAN+rVV10", "starting_structure": "a calculated one from the Materials Project"}, "values": {"filled_shells": {"Ta 5d": {"electrons_per_atom": 3.9, "centre_eV": null, "lower_mark_eV": null, "upper_mark_eV": -0.5}, "Se 4p": {"electrons_per_atom": 4.3, "centre_eV": -3.52, "lower_mark_eV": -5.6, "upper_mark_eV": -1.5}}, "states_at_the_fermi_level_per_eV_per_atom": 0.5, "mean_states_per_eV_per_atom_in_ranges_from_the_fermi_level": {"−1.5 to 0 eV": 0.35, "−0.3 to 0 eV": 0.44, "0 to 0.3 eV": 0.57, "0 to 1.5 eV": 0.36}, "shares_at_the_fermi_level_percent": {"Ta 5d": 73, "Se 4p": 22, "the rest": 5}, "states_at_the_fermi_level_per_eV_per_atom_of_its_element": {"Ta 5d": 1.11, "Se 4p": 0.16}}, "ground_state": {"method": "r²SCAN+rVV10", "program": "our DFT code", "energy_above_hull_meV_per_atom": 9, "magnetic_order": "ferromagnetic"}, "notes_on_the_results": {"notes": ["Part of Ta 5d lies far down, among the s bands, which pull its lower mark down to −9.1 eV, and can pull its centre too, which comes out at −3.32 eV, so neither is given as a value.", "Within 1.5 eV of the Fermi level the density of states, per eV and atom and averaged over about 0.1 eV, is highest (0.59) at +0.10 eV. It stays above half of that from −0.83 to +0.47 eV. Within 1.5 eV of the Fermi level it is lowest (0.18) at +0.85 eV.", "The remaining notes are on the crystal's structure and ground state.", "The crystal lies 9 meV per atom above another structure of this formula, a measured one (COD 2310532) in space group P6_3/mmc.", "DFT often gives a metal weak moments that the real one lacks, so this one's may not be real.", "The ground state leaves out spin–orbit coupling, which is strong on Ta, and can change or remove the moments, and with them the order and any gap."]}, "run_times": {"this_property": ["Our DFT code, r²SCAN+rVV10 single point with density of states, 3 runs (6 atoms, 22×22×22 k-mesh for the density of states, spin-polarised): from 6.0 min (12×12×12 k-mesh) to 14 min (18×18×18 k-mesh) on 16 vCPUs (AMD EPYC), summing to 27 min."]}}